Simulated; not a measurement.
{"formula": "CdZn3Se4", "space_group": "P-4m2", "property": "lattice thermal conductivity", "of": {"temperature_K": 600}, "method": {"name": "the phonons' Boltzmann equation with three-phonon, four-phonon and isotope scattering, and wave-like tunnelling between branches, on forces from r²SCAN+rVV10", "program": "The DFT code, phono3py 4.13 and FourPhonon 1.3, with our own scripts for the force constants", "known_error": "In our tests near 300 K, some in PBEsol, crystals that were too anharmonic for this method or had imaginary modes came out at 0.3 to 4 times the measured value."}, "notes": ["Cd and Zn are ordered here on sites with like surroundings, over which a real sample may mix them at random. The conductivity is the ordered model's. Scattering by disorder is left out, so the disordered alloy's may be several times lower, above all where it mixes unlike masses.", "Wavevectors q are in the reciprocal axes of the conventional cell.", "The remaining notes are on the crystal's structure and ground state.", "The gap in r²SCAN+rVV10 is typically 20 to 30% too narrow, by our tests."], "caution": "Some of these results are doubtful; see the notes after them.", "structure": {"cell": {"a": 4.051, "c": 11.604}, "sites": [["Cd", "1a", 0, 0, 0], ["Zn", "1d", 0, 0, 0.5], ["Zn", "2f", 0.5, 0.5, 0.2616], ["Se", "2g", 0, 0.5, 0.1432], ["Se", "2g", 0, 0.5, 0.6192]], "relaxed_in": "r²SCAN+rVV10", "starting_structure": "a calculated one from the Alexandria database"}, "values": {"conductivity_W_per_m_K": null}, "ground_state": {"method": "r²SCAN+rVV10", "program": "dft", "energy_above_hull_meV_per_atom": 10, "magnetic_order": "none"}, "notes_on_the_results": {"notes": ["The conductivity isn't settled, since in displacements as large as thermal motion's at 600 K the cubic forces are 30.8% of the harmonic ones, and we trust force constants of the lattice at rest only up to 30%. Its phonons' widths are on average 3.8% of their frequencies. The fitted force constants give no imaginary phonon.", "The solution itself came to 3.21 W/(m K), as a mean over directions. That and the figures below may be far off, and count as no values. In our tests, crystals that were too anharmonic mostly came out at 0.4 to 0.9 times their measured conductivities, but CuI at 4 times. The force constants were fitted to the forces in 140 randomly displaced supercells, with Born charges found by perturbation theory with r²SCAN.", "By direction, the solution came to 3.50 W/(m K) in the plane of a and b, and 2.62 along c.", "The heat capacity is 1.72 MJ/(m³ K). In displacements as large as classical thermal motion's, the cubic forces are 31% of the harmonic ones. The strongest bonds set that figure, which says little of a loosely held atom. Over all the modes, most of which carry little heat, the phonons' widths are on average 3.8% of their frequencies, and would be 2.4% without four-phonon scattering. Four-phonon collisions make 27% of the scattering of those that carry the heat.", "Half of the heat is carried by phonons below 35 cm⁻¹, and nine tenths below 97, in a spectrum that reaches 242. Half is carried by free paths of over 41 nm, in modes that hold 0.92% of the heat capacity. Half is carried by phonons that are faster than 2.0 km/s, and half by those that live longer than 21 ps. These medians follow whichever modes still carry the heat, so more scattering can raise them.", "By frequency, in steps of 20 cm⁻¹ from zero, the shares of the heat are 16, 41, 15, 11, 8, 4 and 2%, with 3% above 140. By branch, counted from the lowest at each wavevector, the first 6 carry 23, 23, 18, 5, 5 and 2%, and the other 18 together 24%.", "These are the 8 modes with the largest shares of the heat on this mesh of 1,445 wavevectors, each with its number of equivalent wavevectors, its frequency, speed and lifetime, and their joint share: branch 3 at q = (1/17, 0, 0), ×4, 21 cm⁻¹, 4.3 km/s, 80 ps, 4.9%; branch 3 at q = (1/17, 0, 1/5), ×8, 33 cm⁻¹, 4.2 km/s, 26 ps, 3.0%; branch 3 at q = (0, 0, 1/5), ×2, 23 cm⁻¹, 4.0 km/s, 81 ps, 2.7%; branch 3 at q = (1/17, 1/17, 0), ×4, 27 cm⁻¹, 3.8 km/s, 60 ps, 2.6%; branch 1 at q = (1/17, 0, 1/5), ×8, 15 cm⁻¹, 2.1 km/s, 80 ps, 2.3%; branch 2 at q = (1/17, 0, 1/5), ×8, 15 cm⁻¹, 2.0 km/s, 85 ps, 2.3%; branch 2 at q = (2/17, 1/17, 1/5), ×16, 27 cm⁻¹, 2.5 km/s, 36 ps, 2.2%; branch 2 at q = (1/17, 0, 0), ×4, 12 cm⁻¹, 2.5 km/s, 110 ps, 2.2%. The modes nearest Γ also stand for the longer waves that the mesh misses, so their shares, and those of the lowest frequencies, depend on the mesh. The four-phonon rates are sampled at random, so the lifetime and share of a mode that is scattered mostly that way can be far off.", "It would be 42% higher without four-phonon scattering, 1% higher with one isotope of each element, and 1% lower by relaxation times, which treat every collision as resisting the flow. Tunnelling between modes gives 5% of it, or 0.16 W/(m K), which is left out of the shares of the heat above. Tunnelling isn't calculated again for any figure in grains, with one isotope or without four-phonon scattering. Our own correction for the longest sound waves, which phono3py's mesh samples poorly, gives 11% of the conductivity. In grains of 100 nm, whose walls scatter every phonon, it is 2.10 W/(m K), or 65% as much.", "A separate calculation of its harmonic spectrum, by frozen waves, found no imaginary mode at its own wavevectors."]}, "run_times": {"this_property": ["Drawing of randomly displaced supercells: 1 s on 4 vCPUs (AMD EPYC).", "r²SCAN+rVV10 single point, 116 runs: from 7 s (24 atoms, 16 k-points) to 25 s (40 atoms, 18 k-points) on 16 vCPUs (AMD EPYC), summing to 24 min.", "r²SCAN+rVV10 single point, 28 runs (24 atoms, 12 k-points): 20 to 27 s each on 4 vCPUs (AMD EPYC), summing to 11 min.", "r²SCAN DFPT permittivity and Born charges with their ground state (8 atoms, 100 k-points, 324-point k-mesh for the density and further k-points of its own for the field's response): 48 s on 16 vCPUs (AMD EPYC).", "phono3py and FourPhonon, phonon Boltzmann transport with three-phonon scattering and randomly sampled four-phonon processes, after a fit of force constants to given forces (8 atoms, 1,445 three-phonon q-points): 3.5 min on 16 vCPUs (Intel Xeon).", "Together these used 8.3 vCPU-hours."]}}